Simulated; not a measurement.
{"formula": "Ba2GeSb4S10", "space_group": "P4_2/mbc", "property": "point defect", "of": {"defect": "Eu on Sb's site", "site": ["Sb", "8h", 0.039, 0.845, 0]}, "method": {"name": "HSE06 supercell at one k-point, with the atoms held where r²SCAN+rVV10 left them after a search in PBEsol, and corrected for its size", "program": "VASP 6.6.1, with our DFT code for the band gap and the permittivities, and pydefect 0.10.1 for the correction", "known_error": "Levels of a 4f shell weren't checked against measurement, but in r²SCAN Eu's lay 1.1 and 2.9 eV nearer the valence band, in two crystals, than an empirical model of spectra puts them."}, "notes": ["Charges from +2 to −2 were calculated, in a supercell of 68 atoms whose images lie 11.4 Å apart. There, at one mean-value k-point, away from Γ, VASP relaxed 19 defect structures with PBEsol, and then, with r²SCAN+rVV10, the best at each charge that the defect held. A relaxation stops, often at its first step in the second functional, once it is predicted to gain under 4 meV more in the first or 8 meV in the second, and that gain is counted. One that runs out of steps may have up to 50 meV left. The size correction (after Kumagai and Oba) uses a static permittivity of 18 to 26 by axis. Of two sites it is on the one that is lowest at a charge of 0, by 0.40 eV in PBEsol. Its other charges were started only there, and on another site its levels may differ.", "Each charge's spin was set by Hund's rule. An electron that might trap itself beside it wasn't sought.", "The remaining notes are on the crystal's structure and ground state.", "The gap in r²SCAN+rVV10 is typically 20 to 30% too narrow, by our tests."], "caution": "Some of these results are doubtful; see the notes after them.", "structure": {"cell": {"a": 11.393, "c": 13.569}, "sites": [["Ba", "8g", 0.2334, 0.7334, 0.25], ["Ge", "4b", 0, 0, 0.25], ["Sb", "8h", 0.039, 0.845, 0], ["Sb", "8h", 0.1309, 0.4126, 0], ["S", "8h", 0.2306, 0.7437, 0], ["S", "16i", 0.0192, 0.1531, 0.3492], ["S", "16i", 0.021, 0.3185, 0.1335]], "relaxed_in": "r²SCAN+rVV10", "starting_structure": "a measured one from the Crystallography Open Database"}, "values": {"stable_charges": null, "transition_levels": null}, "ground_state": {"method": "r²SCAN+rVV10", "program": "our DFT code", "energy_above_hull_meV_per_atom": 0, "magnetic_order": "none"}, "notes_on_the_results": {"notes": ["VASP then ran HSE06 on three of the defect's structures and on the perfect cell, with the atoms held. Those are the states that were stable in r²SCAN or might become so, with any other spin that lay lowest in PBEsol but that neither of the two could hold, and the hybrid hasn't tested any other charge. The valence-band top is the perfect cell's highest level, moved by r²SCAN's step from its k-point to the true top, and the gap of 1.9 eV is HSE06's by our DFT code. These values leave out spin–orbit coupling, which hardly changes the ground state's gap.", "Its levels in HSE06 aren't settled, since not every run finished soundly.", "Counting from the valence-band top, the study from r²SCAN+rVV10's energies, in the same gap, has (0/−1) at 0.71 eV.", "These further numbers aren't settled. By HSE06's own states, at −1 and −2, the charge is −1 throughout the gap."]}, "run_times": {"this_property": ["Our DFT code, r²SCAN single point, 2 runs (68 atoms): 13 s (8 k-points) and 27 s (36 k-points) on 16 vCPUs (AMD EPYC).", "Our DFT code, r²SCAN single point with band energies, 3 runs (68 atoms): from 19 s (8 k-points, bands at 3 k-points) to 44 s (8 k-points, bands at 21 k-points) on 16 vCPUs (AMD EPYC), summing to 94 s.", "Our DFT code, HSE06 single point (68 atoms, 2 k-points): 6.5 min on 32 vCPUs (AMD EPYC).", "Our DFT code, r²SCAN DFPT Γ-point phonons, permittivity and Born charges with their ground state (68 atoms, 3×3×3 k-mesh, further k-points of its own for the field's response): 12 min on 16 vCPUs (AMD EPYC).", "pydefect, finite-size charge corrections, 19 runs: 2 to 4 s each on 4 vCPUs, summing to 47 s.", "Its runs, timed or not, include those on the perfect crystal, and the semilocal search for the defect's structures."]}}